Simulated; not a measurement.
{"formula": "PdPtCu", "space_group": "I4mm", "property": "orbital make-up of the electronic states", "method": {"name": "r²SCAN, with Löwdin's projections of the states", "program": "our DFT code", "known_error": "In our tests on 61 crystals, our DFT code and VASP agreed within 0.05 eV on a centre and 1 point on a share nine times in ten, but another choice of orbitals often changes a share by 10 to 60% of itself, and typically moves a centre by 0.1 eV, or by 0.3 for an early metal's d and 0.7 for a metal's p."}, "notes": ["Our DFT code projects the states on free atoms' orbitals, made orthogonal by Löwdin's method, and our own script averages over energy, so counts and shares are approximate.", "A shell's centre is the mean energy of the middle 80% of its filled states, over all its element's atoms, and its marks are the means around their 10% and 90% points. Its count includes its share of the bonds, so a formally empty shell has one too.", "Energies are from the Fermi level, and states are counted down to −12 eV. A shell may have gaps between its marks, so its centre is a mean and needn't be a level. Weight in a distant band can pull a mark far out, and the centre too.", "Densities of states are of both spins, and are converged to about 5%, except beside narrow peaks and in dips. Those at the Fermi level are averaged over about 0.1 eV, so beside a steep edge they take in its tail.", "The rest of the states lies in shells that aren't named, such as most elements' outer s, or in no orbital, as between the atoms. Most metals' empty p shells aren't projected on, so their neighbours' counts and shares take in part of that weight.", "These states are calculated without spin–orbit coupling, which would split Pt 5d."], "values": {"filled_shells": {"Pd 4d": {"electrons_per_atom": 9.3, "centre_eV": -2.59, "lower_mark_eV": -4.9, "upper_mark_eV": -0.5}, "Pt 5d": {"electrons_per_atom": 9.1, "centre_eV": -2.99, "lower_mark_eV": -5.4, "upper_mark_eV": -0.5}, "Cu 3d": {"electrons_per_atom": 9.7, "centre_eV": -2.22, "lower_mark_eV": -4.0, "upper_mark_eV": -0.8}}, "states_at_the_fermi_level_per_eV_per_atom": 1.15, "mean_states_per_eV_per_atom_in_ranges_from_the_fermi_level": {"−1.5 to 0 eV": 1.79, "−0.3 to 0 eV": 1.71, "0 to 0.3 eV": 0.6, "0 to 1.5 eV": 0.36}, "shares_at_the_fermi_level_percent": {"Pt 5d": 39, "Pd 4d": 37, "Cu 3d": 17, "the rest": 7}, "states_at_the_fermi_level_per_eV_per_atom_of_its_element": {"Pd 4d": 1.28, "Pt 5d": 1.34, "Cu 3d": 0.58}}, "structure": {"cell": {"a": 2.74, "c": 11.138}, "sites": [["Pd", "2a", 0, 0, 0], ["Pt", "2a", 0, 0, 0.3184], ["Cu", "2a", 0, 0, 0.6592]], "relaxed_in": "r²SCAN", "starting_structure": "a calculated one from the Alexandria database"}, "ground_state": {"method": "r²SCAN", "program": "our DFT code", "energy_above_hull_meV_per_atom": 23, "magnetic_order": "none"}, "notes_on_the_results": {"notes": ["Within 1.5 eV of the Fermi level the density of states, per eV and atom and averaged over about 0.1 eV, is highest (2.13) at the lower end of that range. Within 1.5 eV of the Fermi level it is lowest (0.24) at the upper end of that range."]}, "run_times": {"this_property": ["Our DFT code, r²SCAN single point with density of states (3 atoms, 13×13×13 k-mesh, 25×25×25 k-mesh for the density of states): 47 s on 4 vCPUs (AMD EPYC)."]}}